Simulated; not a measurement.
{"defect": "a vacancy of Si", "place": "8.6 Å into the Si from interface 1, the upper (001) face of Si under HfSiO₄", "stack": "HfSiO₄ on Si(001)", "series": ["the Si vacancy in a stack of HfSiO₄ on Si(001), by its depth at interface 1, the upper (001) face of Si under HfSiO₄"], "model": "The clean cell has 234 atoms and is 10.9 × 10.9 Å in the plane. It repeats 17 Å of Si and 16 Å of amorphous HfSiO₄, with no vacuum. The cell is a periodic stack of 17 Å of Si(001), at its own r²SCAN lattice in the plane, and 16 Å of amorphous HfSiO₄, of about 5.5 g/cm³. The channel's two faces have 24 Si–O and 4 Si–H bonds, and 2 Si–Si between their own atoms. The film has just enough oxygen to close every shell. The learned potentials NEP89 and PET-MAD melted the film and cooled it over about 160 ps, with restraints that kept the faces' chosen bonds, the layers and a small dipole, and kept it from crystallising. It was chosen from several such quenches for a clean gap and a weak field in the channel, in r²SCAN. r²SCAN made and undid 24 defects in it, to let it settle, and relaxed its atoms and its period. A real interface has many local structures, and this is only one model.", "method": "Plane-wave PAW DFT in our DFT code, with waves that fade out about a cutoff of 510 eV and end at 561, the one k-point (¼, ¼, ¼) and 0.01 eV of Gaussian smearing. The meta-GGA r²SCAN and the screened hybrid HSE06 each relaxed all the atoms, at a fixed lattice. The learned potential PET-MAD, which knows no charge, relaxed 64 starts near this site and proposed 32 forms. Rough neutral single points, and then the relaxed states' orbitals, suggested which charges could be stable with the Fermi level between about -0.2 and 1.4 eV on HSE06's scale below. No charge past ±4 was tried, nor past ±2 in a cell that differs from the clean one only by an O atom or an added H. r²SCAN relaxed the likeliest forms, and some that were built by rule, with the charge +2, +1, 0, −1, −2, −3 or −4. In each charge that it held, it also relaxed any new form among the lowest two that another learned potential found from those forms and 32 or more distortions. That search had two rounds, whose starts and forms are counted together, repeats included. The second had more and other distortions, and handed up to twice as many forms to r²SCAN. HSE06 relaxed the lowest of them and further starts, with the charge +2, +1, 0, −1, −2 or −3. Each charge's lowest state was then solved again, in every functional, with a free spin and a search for lower electronic states. A charge counts only if it stays at the defect. Its periodic images are removed by this study's own solution of Komsa and Pasquarello's model, with a Gaussian charge and a fitted dipole between layers of calculated permittivity, lined up at the far atoms. As a check, HSE06 relaxed each state again in a cell of twice the area, without that search. A layer's band edges are calculated apart, in the same functional on a k-mesh, and lined up by the potential at its inner atoms. They are the bulk material's, and lack a thin layer's confinement, though a monolayer's are those of the lone sheet. A crystal's have r²SCAN's shift from spin–orbit coupling, which nothing else has, and a glass's lie in the tails of its bands. No energy has vibrations or temperature.", "known_errors": "Against 10 measured levels of dangling bonds at Si and SiC under SiO₂, HSE06 was 0.58 eV off on average (28% of the gap). That failed our check, as it did no better between like cases than predicting no change. On Si its +1/0 levels were on average 0.31 eV too low (28%), and its 0/−1 levels 0.13 eV too high (12%). On SiC those of a C adatom over a second-layer C, which may not be the measured centre, were 2.01 eV too high (62%). Against 46 measured levels of main-group defects in bulk crystals, placed in the middle of such stacks' channels, HSE06 gave a value for 43, and was 0.13 eV off on average (7% of the gap). That missed our marks, but beat predicting no change between like cases. Against 24 measured levels of transition metals placed likewise, HSE06 was 0.18 eV off on average (13% of the gap). That passed our check. Against 9 measured levels in insulators, which are less surely assigned, HSE06 gave a value for 7, and was 0.54 eV off on average (8% of the insulator's calculated gap), mostly too low. That missed our marks, but beat predicting no change between like cases. Against 36 measured valence offsets at insulators, HSE06 was 0.73 eV off on average (36% of their size), mostly too low. That missed our marks, but beat predicting no change between like cases. HSE06's isotropic hyperfine couplings were a median of 22% from 9 measured ones. That missed our marks, but beat predicting no change between like cases. A 4×4 k-mesh moved r²SCAN's formation energies of seven defects by up to 0.03 eV (about 1%) in a stack on Si that is 12 Å wide, and a Si vacancy's by 0.18 eV (about 5%) in one of 11 Å. The search for forms had one round unless the method says two, and it can miss a lower one, above all in a glass. After one round, a harder search put some charge over 0.1 eV lower in r²SCAN in 18 of 70 random defects, by 0.55 eV on average (19% of those formation energies) and up to 1.3. After two, a third round did so in 8 of 50 others, by 0.47 eV on average (23% of those formation energies) and up to 1.0. A state with fewer than two unpaired electrons had our DFT code's light search for lower electronic states, and its standard one lowered none of 180 such states. In 139 defects, VASP's r²SCAN levels on the same structures differed by 0.02 eV on average (0.8% of the first layer's HSE06 gap).", "notes": ["In r²SCAN charge +2 lies 0.17 eV lower, by its relaxation alone, once the defect has moved to a site nearby, which isn't counted here.", "In HSE06's charge −1 a neighbouring Si has moved into the vacant site and left its own, which makes another defect. So a level between such a charge and another joins two different defects.", "A cell of twice the area moves HSE06's energy of charge −1 by +0.17 eV, so the values aren't converged to better than that.", "At a level outside the gap of Si, one of the two charges would in time give its carrier to those bands. It stays at the defect here, since this thin cell's gap is wider or its own atoms hold it."], "conventions": "Edges, levels and orbitals count from each functional's own valence edge of Si, where that layer comes nearest to the defect. A formation energy has the Fermi level there, and exchanges atoms with Si. A solid element has its r²SCAN structure, a dense k-mesh, and no spin unless it's Cr, Mn, Fe, Co or Ni. Atoms keep their numbers in the clean stack. The near atoms' places count from the defect's centre, with z across the layers. Each is at its periodic image nearest that, so a bond may cross the cell's edge. An IAO charge is an atom's charge in our DFT code's intrinsic atomic orbitals. A distortion includes any shift of whole layers against each other, which so small a cell can exaggerate.", "the_site_in_the_clean_stack_in_HSE06": {"atoms": [{"atom": "Si50", "bonds_angstrom": ["Si 2.351", "Si 2.352", "Si 2.359", "Si 2.361"], "bond_angles_degrees": [108.5, 108.5, 109.3, 109.4, 109.4, 111.7], "iao_charge": 0.0}], "distances_between_its_neighbours_angstrom": [3.82, 3.83, 3.84, 3.84, 3.85, 3.91]}, "band_edges_eV": {"HSE06": {"Si": {"valence": 0.0, "conduction": 1.13}, "amorphous HfSiO₄": {"valence": -2.85, "conduction": 3.05}}, "HISS": {"Si": {"valence": 0.0, "conduction": 1.41}, "amorphous HfSiO₄": {"valence": -3.26, "conduction": 3.48}}, "TASK": {"Si": {"valence": 0.0, "conduction": 1.0}, "amorphous HfSiO₄": {"valence": -2.6, "conduction": 3.11}}, "r²SCAN": {"Si": {"valence": 0.0, "conduction": 0.76}, "amorphous HfSiO₄": {"valence": -2.3, "conduction": 2.45}}, "G₀W₀ from HSE06, in the bulk crystal, on HSE06's scale, with no like correction to the defect's levels": {"known_error": "G₀W₀'s edges aren't shown to be better than the hybrids'. It has no vertex terms or vibrations, its gap of Si is 1.41 eV, or 26% over the 1.12 measured at room temperature, and a start from r²SCAN made seven crystals' gaps 6 to 15% narrower.", "Si": {"valence": -0.55, "conduction": 0.86}}}, "lowest held charges as the Fermi level rises through the gap of Si": {"HSE06": ["+1", "0", "−1", "−2"], "HISS": ["+1", "0", "−1"], "TASK": ["0", "−1", "−2"], "r²SCAN": ["+1", "0", "−1"]}, "charge_transition_levels": [{"charges": "+2/+1", "eV": {"HSE06": -0.23, "HISS": -0.12, "TASK": -0.51, "r²SCAN": -0.4}, "against Si": {"under the valence edge": ["HSE06", "HISS", "TASK", "r²SCAN"]}, "in_HSE06": {"both_charges_can_be_the_lowest": true, "mass_weighted_distortion_angstrom_root_u": 2.2, "from the edges of Si, eV": {"over_valence": -0.23, "under_conduction": 1.35}, "from the edges of amorphous HfSiO₄, eV": {"over_valence": 2.62, "under_conduction": 3.28}, "at the fixed atoms of charge +2": {"vertical_level_eV": -0.09, "relaxation_energy_eV": 0.13}, "at the fixed atoms of charge +1": {"vertical_level_eV": -0.36, "relaxation_energy_eV": 0.13}, "eV in a cell of twice the area": -0.05}}, {"charges": "+1/0", "eV": {"HSE06": 0.11, "HISS": 0.49, "TASK": -0.19, "r²SCAN": 0.05}, "against Si": {"in the gap": ["HSE06", "HISS", "r²SCAN"], "under the valence edge": ["TASK"]}, "in_HSE06": {"both_charges_can_be_the_lowest": true, "mass_weighted_distortion_angstrom_root_u": 6.2, "from the edges of Si, eV": {"over_valence": 0.11, "under_conduction": 1.01}, "from the edges of amorphous HfSiO₄, eV": {"over_valence": 2.96, "under_conduction": 2.94}, "at the fixed atoms of charge +1": {"vertical_level_eV": 0.39, "relaxation_energy_eV": 0.28}, "eV in a cell of twice the area": -0.05}}, {"charges": "0/−1", "eV": {"HSE06": 0.65, "HISS": 0.82, "TASK": 0.49, "r²SCAN": 0.4}, "against Si": {"in the gap": ["HSE06", "HISS", "TASK", "r²SCAN"]}, "in_HSE06": {"both_charges_can_be_the_lowest": true, "mass_weighted_distortion_angstrom_root_u": 9.5, "note": "The two charges differ in their bonds, so the distortion and any relaxation energy include that rebonding, which may have a barrier.", "from the edges of Si, eV": {"over_valence": 0.65, "under_conduction": 0.48}, "from the edges of amorphous HfSiO₄, eV": {"over_valence": 3.49, "under_conduction": 2.41}, "at the fixed atoms of charge 0": {"vertical_level_eV": 1.04, "relaxation_energy_eV": 0.39}, "at the fixed atoms of charge −1": {"vertical_level_eV": 0.3, "relaxation_energy_eV": 0.34}, "eV in a cell of twice the area": 0.83}}, {"charges": "−1/−2", "eV": {"HSE06": 1.02, "HISS": 1.41, "TASK": 0.86, "r²SCAN": 0.79}, "against Si": {"in the gap": ["HSE06", "TASK"], "over the conduction edge": ["HISS", "r²SCAN"]}, "in_HSE06": {"both_charges_can_be_the_lowest": true, "mass_weighted_distortion_angstrom_root_u": 3.5, "note": "The two charges differ in their bonds, so the distortion and any relaxation energy include that rebonding, which may have a barrier.", "from the edges of Si, eV": {"over_valence": 1.02, "under_conduction": 0.11}, "from the edges of amorphous HfSiO₄, eV": {"over_valence": 3.86, "under_conduction": 2.04}, "at the fixed atoms of charge −1": {"vertical_level_eV": 1.34, "relaxation_energy_eV": 0.32}, "at the fixed atoms of charge −2": {"vertical_level_eV": 0.78, "relaxation_energy_eV": 0.24}, "eV in a cell of twice the area": 0.92}}], "U = E(q+1) + E(q−1) − 2E(q), in eV, by q": {"+1": {"HSE06": 0.34, "HISS": 0.61, "TASK": 0.32, "r²SCAN": 0.44}, "0": {"HSE06": 0.53, "HISS": 0.34, "TASK": 0.68, "r²SCAN": 0.35}, "−1": {"HSE06": 0.37, "HISS": 0.59, "TASK": 0.37, "r²SCAN": 0.39}, "−2": {"r²SCAN": 0.79}}, "charge_states": [{"charge": "+2", "formation_energy_eV": {"HSE06": 4.21, "HISS": 4.32, "r²SCAN": 4.31}, "in_HSE06": {"net_spin_moment_mu_B": 0, "atoms": [{"atom": "Si44", "bonds_angstrom": {"Si36": 2.347, "Si37": 2.356, "Si55": 2.363}, "bond_angles_degrees": [110.0, 110.2, 110.3], "iao_charge": 0.02, "iao_charge_in_the_clean_stack": 0.0}, {"atom": "Si41", "bonds_angstrom": {"Si34": 2.348, "Si33": 2.352, "Si49": 2.361}, "bond_angles_degrees": [109.6, 110.0, 111.3], "iao_charge": 0.02, "iao_charge_in_the_clean_stack": 0.0}, {"atom": "Si59", "bonds_angstrom": {"Si51": 2.328, "Si65": 2.338, "Si68": 2.352}, "bond_angles_degrees": [111.2, 111.8, 113.0], "iao_charge": 0.07, "iao_charge_in_the_clean_stack": 0.0}, {"atom": "Si58", "bonds_angstrom": {"Si53": 2.316, "Si69": 2.324, "Si66": 2.327}, "bond_angles_degrees": [113.3, 114.3, 114.5], "iao_charge": 0.13, "iao_charge_in_the_clean_stack": 0.0}], "distances_across_the_defect_angstrom": {"Si44–Si41": 3.82, "Si44–Si59": 3.88, "Si41–Si59": 3.89, "Si44–Si58": 3.99, "Si41–Si58": 4.03, "Si59–Si58": 4.13}, "largest_move_of_a_host_atom_angstrom": {"within 5 Å": 0.19, "beyond": 0.1}, "localised_orbitals": [{"eV": -0.04, "spin": "both", "filling": 0.0, "share_on_the_near_atoms": 0.65, "largest_shares": {"Si58": 0.24, "Si59": 0.21}}, {"eV": 0.22, "spin": "both", "filling": 0.0, "share_on_the_near_atoms": 0.65, "largest_shares": {"Si58": 0.14, "Si59": 0.14, "Si41": 0.1, "Si44": 0.09}}, {"eV": 0.38, "spin": "both", "filling": 0.0, "share_on_the_near_atoms": 0.68, "largest_shares": {"Si44": 0.23, "Si41": 0.23, "Si55": 0.04, "Si49": 0.04}}], "included_correction_for_periodic_images_eV": 0.12, "near_atoms_angstrom": {"Si44": [1.35, -1.36, -1.38], "Si41": [-1.37, 1.33, -1.4], "Si59": [-1.41, -1.42, 1.34], "Si58": [1.52, 1.49, 1.41], "Si65": [-2.73, 0.02, 2.63], "Si34": [0.05, 2.66, -2.72], "Si49": [-2.7, 2.69, -0.01], "Si68": [0.03, -2.72, 2.68], "Si69": [2.75, -0.04, 2.65], "Si36": [-0.04, -2.7, -2.72], "Si55": [2.7, -2.72, -0.01], "Si66": [0.03, 2.76, 2.66], "Si37": [2.69, 0.03, -2.73], "Si51": [-2.72, -2.71, -0.09], "Si33": [-2.7, -0.02, -2.8], "Si53": [2.76, 2.74, -0.09], "Si73": [-1.32, 1.36, 3.92]}}, "change of HSE06's formation energy in a cell of twice the area, eV": -0.03}, {"charge": "+1", "formation_energy_eV": {"HSE06": 3.98, "HISS": 4.2, "r²SCAN": 3.91}, "in_HSE06": {"net_spin_moment_mu_B": 1, "atoms": [{"atom": "Si44", "bonds_angstrom": {"Si36": 2.359, "Si37": 2.361, "Si55": 2.373}, "bond_angles_degrees": [108.7, 109.3, 109.5], "iao_charge": 0.04, "iao_charge_in_the_clean_stack": 0.0}, {"atom": "Si41", "bonds_angstrom": {"Si34": 2.352, "Si33": 2.359, "Si49": 2.368}, "bond_angles_degrees": [109.1, 109.6, 110.5], "iao_charge": 0.05, "iao_charge_in_the_clean_stack": 0.0}, {"atom": "Si59", "bonds_angstrom": {"Si51": 2.316, "Si65": 2.353, "Si68": 2.368}, "bond_angles_degrees": [108.1, 109.3, 111.0], "iao_charge": -0.03, "iao_charge_in_the_clean_stack": 0.0}, {"atom": "Si58", "bonds_angstrom": {"Si53": 2.311, "Si69": 2.353, "Si66": 2.353}, "bond_angles_degrees": [107.7, 109.0, 110.2], "iao_charge": -0.04, "iao_charge_in_the_clean_stack": 0.0}], "distances_across_the_defect_angstrom": {"Si44–Si58": 3.72, "Si44–Si59": 3.74, "Si44–Si41": 3.75, "Si41–Si59": 3.77, "Si41–Si58": 3.79, "Si59–Si58": 3.93}, "largest_move_of_a_host_atom_angstrom": {"within 5 Å": 0.09, "beyond": 0.05}, "hirshfeld_spins": {"Si58": 0.35, "Si59": 0.33}, "hyperfine_couplings_MHz": [{"atom": "Si58", "isotope": "Si-29", "isotropic": -265.7, "principal_values": [-350.4, -224.2, -222.4]}, {"atom": "Si59", "isotope": "Si-29", "isotropic": -246.0, "principal_values": [-326.3, -206.8, -205.0]}, {"atom": "Si44", "isotope": "Si-29", "isotropic": 22.5, "principal_values": [12.9, 13.3, 41.3]}, {"atom": "Si41", "isotope": "Si-29", "isotropic": 19.2, "principal_values": [10.0, 10.5, 37.1]}], "localised_orbitals": [{"eV": -0.35, "spin": "up", "filling": 1.0, "share_on_the_near_atoms": 0.54, "largest_shares": {"Si58": 0.18, "Si59": 0.17, "Si53": 0.03, "Si51": 0.03}}, {"eV": 0.38, "spin": "up", "filling": 0.0, "share_on_the_near_atoms": 0.65, "largest_shares": {"Si41": 0.14, "Si44": 0.12, "Si59": 0.11, "Si58": 0.09}}, {"eV": 0.5, "spin": "down", "filling": 0.0, "share_on_the_near_atoms": 0.67, "largest_shares": {"Si41": 0.23, "Si44": 0.21, "Si49": 0.04, "Si55": 0.04}}, {"eV": 0.64, "spin": "down", "filling": 0.0, "share_on_the_near_atoms": 0.67, "largest_shares": {"Si59": 0.23, "Si58": 0.19, "Si51": 0.04, "Si53": 0.04}}], "included_correction_for_periodic_images_eV": 0.02, "near_atoms_angstrom": {"Si44": [1.33, -1.31, -1.33], "Si59": [-1.38, -1.39, 1.25], "Si58": [1.41, 1.38, 1.23], "Si41": [-1.34, 1.32, -1.37], "Si65": [-2.72, -0.01, 2.61], "Si66": [0.07, 2.73, 2.62], "Si69": [2.73, 0.01, 2.62], "Si36": [-0.04, -2.68, -2.68], "Si34": [0.05, 2.67, -2.7], "Si68": [-0.01, -2.71, 2.66], "Si49": [-2.69, 2.7, 0.01], "Si37": [2.69, 0.04, -2.71], "Si55": [2.7, -2.7, 0.01], "Si33": [-2.69, -0.02, -2.77], "Si51": [-2.74, -2.72, -0.07], "Si53": [2.76, 2.75, -0.06], "Si73": [-1.32, 1.35, 3.89]}}, "change of HSE06's formation energy in a cell of twice the area, eV": 0.15}, {"charge": "0", "formation_energy_eV": {"HSE06": 4.1, "HISS": 4.69, "r²SCAN": 3.96}, "in_HSE06": {"net_spin_moment_mu_B": 0, "atoms": [{"atom": "Si44", "bonds_angstrom": {"Si37": 2.358, "Si55": 2.38, "Si36": 2.5}, "bond_angles_degrees": [98.4, 100.1, 108.2], "iao_charge": 0.01, "iao_charge_in_the_clean_stack": 0.0}, {"atom": "Si41", "bonds_angstrom": {"Si33": 2.361, "Si49": 2.374, "Si34": 2.492}, "bond_angles_degrees": [99.3, 99.7, 108.6], "iao_charge": 0.01, "iao_charge_in_the_clean_stack": 0.0}, {"atom": "Si59", "bonds_angstrom": {"Si51": 2.335, "Si65": 2.353, "Si68": 2.501}, "bond_angles_degrees": [100.4, 100.7, 107.6], "iao_charge": -0.04, "iao_charge_in_the_clean_stack": 0.0}, {"atom": "Si58", "bonds_angstrom": {"Si53": 2.337, "Si69": 2.356, "Si66": 2.481}, "bond_angles_degrees": [98.6, 99.7, 107.7], "iao_charge": -0.05, "iao_charge_in_the_clean_stack": 0.0}], "distances_across_the_defect_angstrom": {"Si44–Si58": 2.9, "Si41–Si59": 2.97, "Si44–Si41": 3.5, "Si44–Si59": 3.52, "Si41–Si58": 3.54, "Si59–Si58": 3.62}, "largest_move_of_a_host_atom_angstrom": {"within 5 Å": 0.47, "beyond": 0.19}, "localised_orbitals": [{"eV": 1.01, "spin": "both", "filling": 0.0, "share_on_the_near_atoms": 0.64, "largest_shares": {"Si41": 0.18, "Si59": 0.15, "Si68": 0.07, "Si34": 0.05}}, {"eV": 1.06, "spin": "both", "filling": 0.0, "share_on_the_near_atoms": 0.63, "largest_shares": {"Si44": 0.18, "Si58": 0.15, "Si66": 0.07, "Si36": 0.05}}], "included_correction_for_periodic_images_eV": 0.0, "near_atoms_angstrom": {"Si44": [1.43, -1.01, -1.05], "Si58": [1.46, 1.08, 0.97], "Si59": [-1.44, -1.08, 1.0], "Si41": [-1.42, 1.03, -1.09], "Si66": [0.11, 2.56, 2.43], "Si36": [0.04, -2.5, -2.5], "Si68": [-0.05, -2.54, 2.49], "Si34": [-0.03, 2.52, -2.53], "Si65": [-2.78, 0.0, 2.6], "Si69": [2.79, 0.01, 2.59], "Si49": [-2.74, 2.68, 0.0], "Si55": [2.75, -2.68, 0.01], "Si51": [-2.76, -2.68, -0.07], "Si37": [2.75, 0.05, -2.7], "Si33": [-2.74, -0.01, -2.74], "Si53": [2.78, 2.72, -0.06], "Si73": [-1.32, 1.34, 3.83]}}, "change of HSE06's formation energy in a cell of twice the area, eV": -0.02, "higher_forms_without_the_electronic_search": {"HSE06": [{"eV_higher": 0.13, "net_spin_moment_mu_B": 2}], "r²SCAN": [{"eV_higher": 0.02, "net_spin_moment_mu_B": 2}, {"eV_higher": 0.08, "net_spin_moment_mu_B": 0}, {"eV_higher": 0.33, "net_spin_moment_mu_B": 0}]}}, {"charge": "−1", "formation_energy_eV": {"HSE06": 4.74, "HISS": 5.51, "r²SCAN": 4.36}, "in_HSE06": {"net_spin_moment_mu_B": 1, "atoms": [{"atom": "Si44", "bonds_angstrom": {"Si41": 2.421, "Si59": 2.529, "Si58": 2.55}, "bond_angles_degrees": [91.8, 95.0, 95.8], "iao_charge": 0.06, "iao_charge_in_the_clean_stack": 0.0}, {"atom": "Si41", "bonds_angstrom": {"Si34": 2.344, "Si33": 2.349, "Si49": 2.4, "Si44": 2.421}, "bond_angles_degrees": [104.5, 105.4, 105.6, 106.4, 109.7, 124.8], "iao_charge": -0.01, "iao_charge_in_the_clean_stack": 0.0}, {"atom": "Si59", "bonds_angstrom": {"Si51": 2.344, "Si68": 2.373, "Si65": 2.401, "Si44": 2.529}, "bond_angles_degrees": [102.1, 103.8, 106.2, 108.9, 111.5, 123.4], "iao_charge": -0.05, "iao_charge_in_the_clean_stack": 0.0}, {"atom": "Si58", "bonds_angstrom": {"Si53": 2.341, "Si69": 2.363, "Si66": 2.405, "Si44": 2.55}, "bond_angles_degrees": [101.6, 102.9, 107.6, 108.9, 111.0, 123.6], "iao_charge": -0.05, "iao_charge_in_the_clean_stack": 0.0}, {"atom": "Si55", "bonds_angstrom": {"Si60": 2.341, "Si63": 2.343, "Si47": 2.348}, "bond_angles_degrees": [108.8, 109.8, 113.6], "iao_charge": -0.05, "iao_charge_in_the_clean_stack": 0.0}, {"atom": "Si36", "bonds_angstrom": {"Si43": 2.338, "Si27": 2.383, "Si28": 2.427}, "bond_angles_degrees": [99.1, 100.1, 107.1], "iao_charge": -0.08, "iao_charge_in_the_clean_stack": 0.0}, {"atom": "Si37", "bonds_angstrom": {"Si45": 2.344, "Si26": 2.376, "Si31": 2.425}, "bond_angles_degrees": [99.9, 100.1, 106.5], "iao_charge": -0.13, "iao_charge_in_the_clean_stack": 0.0}], "distances_across_the_defect_angstrom": {"Si44–Si41": 2.42, "Si44–Si59": 2.53, "Si44–Si58": 2.55, "Si59–Si58": 3.65, "Si41–Si58": 3.67, "Si41–Si59": 3.67}, "new_bonds_angstrom": {"Si41–Si44": 2.42, "Si44–Si58": 2.55, "Si44–Si59": 2.53}, "broken_bonds_angstrom": {"Si36–Si44": 2.73, "Si37–Si44": 2.84, "Si44–Si55": 3.48}, "largest_move_of_a_host_atom_angstrom": {"within 5 Å": 1.58, "beyond": 0.31}, "hirshfeld_spins": {"Si55": 0.45}, "hyperfine_couplings_MHz": [{"atom": "Si55", "isotope": "Si-29", "isotropic": -275.9, "principal_values": [-393.8, -217.3, -216.7]}, {"atom": "Si71", "isotope": "Si-29", "isotropic": -31.4, "principal_values": [-41.1, -27.0, -26.0]}, {"atom": "Si41", "isotope": "Si-29", "isotropic": -22.1, "principal_values": [-33.5, -16.5, -16.4]}, {"atom": "Si56", "isotope": "Si-29", "isotropic": -22.3, "principal_values": [-32.6, -17.5, -16.7]}], "localised_orbitals": [{"eV": 0.27, "spin": "up", "filling": 1.0, "share_on_the_near_atoms": 0.52, "largest_shares": {"Si36": 0.11, "Si37": 0.09, "Si55": 0.09, "Si58": 0.06}}, {"eV": 0.33, "spin": "down", "filling": 1.0, "share_on_the_near_atoms": 0.56, "largest_shares": {"Si37": 0.16, "Si36": 0.13, "Si58": 0.07, "Si59": 0.07}}, {"eV": 0.35, "spin": "up", "filling": 1.0, "share_on_the_near_atoms": 0.48, "largest_shares": {"Si55": 0.17, "Si37": 0.09, "Si36": 0.04, "Si44": 0.04}}, {"eV": 1.34, "spin": "down", "filling": 0.0, "share_on_the_near_atoms": 0.51, "largest_shares": {"Si55": 0.29}}, {"eV": 1.61, "spin": "up", "filling": 0.0, "share_on_the_near_atoms": 0.56, "largest_shares": {"Si44": 0.15, "Si36": 0.08, "Si37": 0.07, "Si58": 0.06}}, {"eV": 1.66, "spin": "down", "filling": 0.0, "share_on_the_near_atoms": 0.54, "largest_shares": {"Si44": 0.13, "Si55": 0.07, "Si36": 0.06, "Si37": 0.06}}], "included_correction_for_periodic_images_eV": 0.04, "near_atoms_angstrom": {"Si44": [0.35, -0.39, -0.64], "Si58": [1.4, 1.18, 1.07], "Si59": [-1.18, -1.39, 1.11], "Si41": [-1.25, 1.23, -1.46], "Si36": [-0.05, -2.44, -2.41], "Si37": [2.48, 0.03, -2.46], "Si65": [-2.62, -0.08, 2.52], "Si66": [0.13, 2.62, 2.51], "Si49": [-2.62, 2.63, -0.07], "Si69": [2.77, -0.01, 2.58], "Si68": [0.02, -2.76, 2.63], "Si51": [-2.72, -2.72, -0.05], "Si53": [2.76, 2.72, -0.06], "Si34": [-0.01, 2.73, -2.76], "Si55": [2.78, -2.79, 0.02], "Si33": [-2.75, 0.05, -2.83], "Si73": [-1.28, 1.31, 3.83], "Si27": [-1.36, -1.37, -4.08], "Si43": [-1.4, -4.07, -1.41], "Si26": [1.38, 1.39, -4.08], "Si45": [4.09, 1.39, -1.44], "Si60": [1.37, -4.14, 1.3], "Si63": [4.16, -1.39, 1.29], "Si28": [1.32, -3.88, -3.8], "Si31": [3.91, -1.29, -3.91], "Si47": [4.13, -4.13, -1.35]}}, "change of HSE06's formation energy in a cell of twice the area, eV": 0.17, "higher_forms_without_the_electronic_search": {"HSE06": [{"eV_higher": 0.05, "net_spin_moment_mu_B": 1}, {"eV_higher": 0.09, "net_spin_moment_mu_B": 1}], "r²SCAN": [{"eV_higher": 0.04, "net_spin_moment_mu_B": 1}, {"eV_higher": 0.08, "net_spin_moment_mu_B": 1}]}}, {"charge": "−2", "formation_energy_eV": {"HSE06": 5.76, "HISS": 6.92, "r²SCAN": 5.15}, "in_HSE06": {"net_spin_moment_mu_B": 0, "atoms": [{"atom": "Si44", "bonds_angstrom": {"Si36": 2.595, "Si41": 2.604, "Si37": 2.638}, "bond_angles_degrees": [84.8, 96.6, 96.8], "iao_charge": 0.12, "iao_charge_in_the_clean_stack": 0.0}, {"atom": "Si41", "bonds_angstrom": {"Si34": 2.35, "Si33": 2.357, "Si49": 2.452, "Si44": 2.604}, "bond_angles_degrees": [100.2, 101.1, 106.3, 107.4, 107.9, 132.0], "iao_charge": -0.09, "iao_charge_in_the_clean_stack": 0.0}, {"atom": "Si59", "bonds_angstrom": {"Si51": 2.352, "Si68": 2.371, "Si65": 2.411}, "bond_angles_degrees": [99.6, 102.8, 108.3], "iao_charge": -0.1, "iao_charge_in_the_clean_stack": 0.0}, {"atom": "Si58", "bonds_angstrom": {"Si53": 2.345, "Si69": 2.361, "Si66": 2.409}, "bond_angles_degrees": [99.6, 102.3, 107.1], "iao_charge": -0.11, "iao_charge_in_the_clean_stack": 0.0}, {"atom": "Si55", "bonds_angstrom": {"Si60": 2.357, "Si63": 2.361, "Si47": 2.444}, "bond_angles_degrees": [99.7, 100.5, 109.4], "iao_charge": -0.14, "iao_charge_in_the_clean_stack": 0.0}], "distances_across_the_defect_angstrom": {"Si44–Si41": 2.6, "Si44–Si59": 2.64, "Si44–Si58": 2.65, "Si41–Si59": 3.57, "Si41–Si58": 3.57, "Si59–Si58": 3.58}, "new_bonds_angstrom": {"Si41–Si44": 2.6}, "broken_bonds_angstrom": {"Si44–Si55": 2.78}, "largest_move_of_a_host_atom_angstrom": {"within 5 Å": 1.2, "beyond": 0.27}, "localised_orbitals": [{"eV": 0.59, "spin": "both", "filling": 1.0, "share_on_the_near_atoms": 0.6, "largest_shares": {"Si58": 0.11, "Si59": 0.11, "Si37": 0.1, "Si36": 0.1}}, {"eV": 0.82, "spin": "both", "filling": 1.0, "share_on_the_near_atoms": 0.56, "largest_shares": {"Si55": 0.15, "Si41": 0.11, "Si44": 0.06, "Si37": 0.04}}, {"eV": 1.98, "spin": "both", "filling": 0.0, "share_on_the_near_atoms": 0.5, "largest_shares": {"Si44": 0.11, "Si55": 0.06, "Si58": 0.05, "Si59": 0.05}}], "included_correction_for_periodic_images_eV": 0.17, "near_atoms_angstrom": {"Si44": [0.63, -0.64, -0.73], "Si59": [-1.11, -1.4, 1.09], "Si58": [1.42, 1.13, 1.07], "Si41": [-1.15, 1.13, -1.42], "Si36": [-0.05, -2.44, -2.48], "Si37": [2.46, 0.04, -2.51], "Si55": [2.54, -2.54, -0.01], "Si65": [-2.58, -0.1, 2.49], "Si66": [0.15, 2.6, 2.5], "Si49": [-2.59, 2.6, -0.1], "Si69": [2.8, 0.0, 2.6], "Si51": [-2.7, -2.71, -0.04], "Si68": [0.01, -2.78, 2.66], "Si34": [-0.02, 2.72, -2.74], "Si53": [2.75, 2.71, -0.04], "Si33": [-2.73, 0.06, -2.81], "Si73": [-1.27, 1.31, 3.82], "Si60": [1.4, -4.11, 1.32], "Si63": [4.14, -1.41, 1.3], "Si47": [4.01, -4.01, -1.29]}}, "change of HSE06's formation energy in a cell of twice the area, eV": 0.08, "higher_forms_without_the_electronic_search": {"HSE06": [{"eV_higher": 0.06, "net_spin_moment_mu_B": 0, "new_bonds_angstrom": {"Si41–Si44": 2.62, "Si41–Si58": 2.63}, "broken_bonds_angstrom": {"Si33–Si41": 2.67, "Si41–Si49": 2.74}}], "r²SCAN": [{"eV_higher": 0.06, "net_spin_moment_mu_B": 0, "new_bonds_angstrom": {"Si41–Si44": 2.63}, "broken_bonds_angstrom": {"Si33–Si41": 2.69, "Si41–Si49": 2.75}}, {"eV_higher": 0.34, "net_spin_moment_mu_B": 0}, {"eV_higher": 0.39, "net_spin_moment_mu_B": 0, "new_bonds_angstrom": {"Si44–Si58": 2.63}}]}}], "HSE06's levels beyond that range, without the electronic search, eV": {"−2/−3": 1.89}, "agreement_of_the_functionals": {"formation_energies_of_one_sign": "5 of 5"}, "levels_in_a_second_code_eV": {"about": "Single points in VASP 6.6.1, at 600 eV in r²SCAN and 450 eV in HSE06, on the same structures, in the lowest of the spins tried and with no test of where the charge lies, with the same correction, and lined up with our DFT code's band edges by the middle of the clean cell's gap.", "r²SCAN": {"+2/+1": -0.4, "+1/0": 0.07, "0/−1": 0.39, "−1/−2": 0.8, "−2/−3": 1.57}}, "run_times": ["r²SCAN relaxation in our DFT code (234 atoms): 97 s on 16 vCPUs (AMD EPYC).", "search of the defect's forms with the learned potential PET-MAD, 2 runs (233 atoms): 258 to 315 s each on 16 vCPUs (AMD EPYC, Intel Xeon).", "r²SCAN single point with a search for lower states in our DFT code (234 atoms): 191 s on 16 vCPUs (AMD EPYC).", "r²SCAN rough single points on the proposed forms in our DFT code, 8 runs (233 atoms): 86 to 191 s each on 16 vCPUs (AMD EPYC, AMD EPYC 9755, Intel Xeon 6975P-C).", "r²SCAN relaxation in our DFT code, 64 runs (233 atoms): 11 to 32 s each on one H100.", "relaxations with a learned potential, and not DFT, 12 runs (233 atoms): 5 to 14 s each on one shared H100.", "r²SCAN single point with a search for lower states in our DFT code, 6 runs (233 atoms): 14 to 22 s each on one H100.", "HSE06 relaxation in our DFT code (234 atoms): 419 s on 16 vCPUs (AMD EPYC).", "HSE06 single point with a search for lower states in our DFT code (234 atoms): 46 s on one H200.", "HSE06 relaxation in our DFT code, 18 runs (233 to 467 atoms): 16 to 102 s each on one H100.", "HSE06 single point with a search for lower states in our DFT code, 12 runs (233 atoms): 42 to 79 s each on one H100.", "HISS single point with a search for lower states in our DFT code, 6 runs (233 to 234 atoms): 59 to 94 s each on one H100.", "TASK single point with a search for lower states in our DFT code, 5 runs (233 atoms): 14 to 25 s each on one H100.", "TASK single point with a search for lower states in our DFT code (234 atoms): 209 s on 16 vCPUs (AMD EPYC).", "HSE06 relaxation in our DFT code (468 atoms): 43 s on one H200."]}